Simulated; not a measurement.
{"formula": "Li2TiSiO5", "space_group": "P4/nmm", "property": "infrared spectrum", "method": {"name": "r²SCAN, from the harmonic vibrations at Γ and the Born charges", "program": "dft", "known_error": "In our tests of r²SCAN on 200 measured infrared and Raman lines of 41 crystals, half of the frequencies were within 1.6% and nine in ten within 7%, soft ones worst, but no intensity was compared with a measurement."}, "notes": ["By symmetry, the optical modes are 4A1g + 3B1g + B2g + 6Eg, seen in Raman spectra alone; 6A2u + 8Eu, seen in infrared spectra alone; and 2A1u + A2g + 3B1u + 3B2u, seen in neither.", "Only a few kinds of bond are examined in naming a mode's motion, so it may also stretch others.", "The lines are at their harmonic, transverse frequencies, and a negative one is imaginary. Stability away from Γ wasn't calculated. Intensities are areas, averaged over directions and for a mole of the formula as it's written. A relative one has the largest as 100, and is null where symmetry forbids the line. Brackets give the direction of the field that is absorbed. Only the main shares of the kinetic energy are given.", "The remaining notes are on the crystal's structure and ground state.", "In a wide-gap oxide of Ti, V, Nb, Ta, Mo or W, the gap in r²SCAN is typically 0 to 15% below the measured edge of absorption, by our tests."], "caution": "Some of these results are doubtful; see the notes after them.", "structure": {"origin_choice": 2, "cell": {"a": 6.426, "c": 4.394}, "sites": [["Li", "4d", 0, 0, 0], ["Ti", "2c", 0.25, 0.25, 0.4035], ["Si", "2b", 0.75, 0.25, 0.5], ["O", "2c", 0.25, 0.25, 0.792], ["O", "8i", 0.25, 0.5449, 0.2824]], "relaxed_in": "r²SCAN", "starting_structure": "a calculated one from the Materials Project"}, "values": {"infrared_active_lines": 14, "strongest_line_cm-1": 904, "its_intensity_km_per_mol": 2623, "total_intensity_km_per_mol": 7784, "highest_polar_longitudinal_frequency_cm-1": 1054, "lines": [{"frequency_cm-1": -27, "symmetry": "Eu (⊥ c)", "relative_intensity": 9, "raman_active": false, "kinetic_energy": "Li 63%, O 36%"}, {"frequency_cm-1": 125, "symmetry": "B1u", "relative_intensity": null, "raman_active": false, "kinetic_energy": "Li 99%"}, {"frequency_cm-1": 148, "symmetry": "A2g", "relative_intensity": null, "raman_active": false, "kinetic_energy": "O 100%"}, {"frequency_cm-1": 150, "symmetry": "Eg", "relative_intensity": null, "raman_active": true, "kinetic_energy": "O 53%, Ti 41%"}, {"frequency_cm-1": 188, "symmetry": "B1g", "relative_intensity": null, "raman_active": true, "kinetic_energy": "O 65%, Si 35%"}, {"frequency_cm-1": 229, "symmetry": "A1g", "relative_intensity": null, "raman_active": true, "kinetic_energy": "Ti 69%, O 31%"}, {"frequency_cm-1": 234, "symmetry": "A2u (∥ c)", "relative_intensity": 9, "raman_active": false, "kinetic_energy": "Li 73%"}, {"frequency_cm-1": 259, "symmetry": "Eg", "relative_intensity": null, "raman_active": true, "kinetic_energy": "O 89%"}, {"frequency_cm-1": 274, "symmetry": "A1u", "relative_intensity": null, "raman_active": false, "kinetic_energy": "Li 76%, O 24%"}, {"frequency_cm-1": 276, "symmetry": "Eu (⊥ c)", "relative_intensity": 8, "raman_active": false, "kinetic_energy": "O 44%, Li 30%, Ti 19%"}, {"frequency_cm-1": 285, "symmetry": "Eg", "relative_intensity": null, "raman_active": true, "kinetic_energy": "O 60%, Si 29%"}, {"frequency_cm-1": 300, "symmetry": "Eu (⊥ c)", "relative_intensity": 0, "raman_active": false, "kinetic_energy": "Li 47%, O 37%"}, {"frequency_cm-1": 328, "symmetry": "A2u (∥ c)", "relative_intensity": 11, "raman_active": false, "kinetic_energy": "Ti 32%, O 28%, Li 20%"}, {"frequency_cm-1": 357, "symmetry": "B1u", "relative_intensity": null, "raman_active": false, "kinetic_energy": "O 91%"}, {"frequency_cm-1": 357, "symmetry": "Eu (⊥ c)", "relative_intensity": 6, "raman_active": false, "kinetic_energy": "O 51%, Li 48%"}, {"frequency_cm-1": 360, "symmetry": "A1u", "relative_intensity": null, "raman_active": false, "kinetic_energy": "O 76%, Li 24%"}, {"frequency_cm-1": 379, "symmetry": "B2u", "relative_intensity": null, "raman_active": false, "kinetic_energy": "Li 82%, O 18%"}, {"frequency_cm-1": 397, "symmetry": "Eu (⊥ c)", "relative_intensity": 90, "raman_active": false, "kinetic_energy": "O 74%"}, {"frequency_cm-1": 422, "symmetry": "B1u", "relative_intensity": null, "raman_active": false, "kinetic_energy": "Li 93%"}, {"frequency_cm-1": 426, "symmetry": "Eg", "relative_intensity": null, "raman_active": true, "kinetic_energy": "O 87%", "motion": "stretches Ti–O"}, {"frequency_cm-1": 427, "symmetry": "Eu (⊥ c)", "relative_intensity": 3, "raman_active": false, "kinetic_energy": "Li 74%, O 18%"}, {"frequency_cm-1": 478, "symmetry": "A2u (∥ c)", "relative_intensity": 14, "raman_active": false, "kinetic_energy": "Li 93%"}, {"frequency_cm-1": 479, "symmetry": "B2g", "relative_intensity": null, "raman_active": true, "kinetic_energy": "O 100%"}, {"frequency_cm-1": 507, "symmetry": "B2u", "relative_intensity": null, "raman_active": false, "kinetic_energy": "O 84%, Li 16%"}, {"frequency_cm-1": 541, "symmetry": "A1g", "relative_intensity": null, "raman_active": true, "kinetic_energy": "O 91%"}, {"frequency_cm-1": 561, "symmetry": "Eg", "relative_intensity": null, "raman_active": true, "kinetic_energy": "O 54%, Ti 28%, Si 19%"}, {"frequency_cm-1": 562, "symmetry": "Eu (⊥ c)", "relative_intensity": 6, "raman_active": false, "kinetic_energy": "O 35%, Ti 24%, Li 21%"}, {"frequency_cm-1": 566, "symmetry": "B1g", "relative_intensity": null, "raman_active": true, "kinetic_energy": "O 75%, Si 25%", "motion": "stretches Ti–O"}, {"frequency_cm-1": 620, "symmetry": "A2u (∥ c)", "relative_intensity": 5, "raman_active": false, "kinetic_energy": "O 66%, Si 29%"}, {"frequency_cm-1": 812, "symmetry": "A1g", "relative_intensity": null, "raman_active": true, "kinetic_energy": "O 78%, Ti 22%", "motion": "stretches Ti–O"}, {"frequency_cm-1": 819, "symmetry": "A2u (∥ c)", "relative_intensity": 26, "raman_active": false, "kinetic_energy": "O 75%, Ti 23%", "motion": "stretches Ti–O"}, {"frequency_cm-1": 881, "symmetry": "B1g", "relative_intensity": null, "raman_active": true, "kinetic_energy": "O 61%, Si 39%", "motion": "stretches Si–O"}, {"frequency_cm-1": 893, "symmetry": "B2u", "relative_intensity": null, "raman_active": false, "kinetic_energy": "O 98%", "motion": "stretches Si–O and Ti–O"}, {"frequency_cm-1": 904, "symmetry": "Eu (⊥ c)", "relative_intensity": 100, "raman_active": false, "kinetic_energy": "O 58%, Si 41%", "motion": "stretches Si–O"}, {"frequency_cm-1": 908, "symmetry": "Eg", "relative_intensity": null, "raman_active": true, "kinetic_energy": "O 57%, Si 42%", "motion": "stretches Si–O"}, {"frequency_cm-1": 916, "symmetry": "A1g", "relative_intensity": null, "raman_active": true, "kinetic_energy": "O 100%", "motion": "stretches Si–O and Ti–O"}, {"frequency_cm-1": 1007, "symmetry": "A2u (∥ c)", "relative_intensity": 11, "raman_active": false, "kinetic_energy": "O 68%, Si 31%", "motion": "stretches Si–O"}]}, "ground_state": {"method": "r²SCAN", "program": "dft", "energy_above_hull_meV_per_atom": 0, "magnetic_order": "none"}, "notes_on_the_results": {"notes": ["The second strongest line, at 397 cm⁻¹, is 90% as strong as the strongest, so a small error could make them change places.", "The Born charges, as means over directions and each element's atoms, are 1.14 for Li, 4.16 for Ti, 3.45 for Si and −1.98 for O. A line's dipole needn't follow from the mean Born charges, since their principal values run from 2.26 to 4.04 for Si and from −3.26 to −1.09 for O.", "The lowest vibration at Γ, at 27i cm⁻¹, is too near zero to tell whether the crystal would distort."]}, "run_times": {"this_property": ["r²SCAN DFPT Γ-point phonons, permittivity and Born charges with their ground state (18 atoms, 48 k-points): 2.1 min on 16 vCPUs (AMD EPYC)."]}}